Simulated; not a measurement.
{"formula": "Cs2CaTa6Cl18", "space_group": "R-3", "property": "orbital make-up of the electronic states", "method": {"name": "r²SCAN, with Löwdin's projections of the states", "program": "our DFT code", "known_error": "In our tests on 61 crystals, our DFT code and VASP agreed within 0.05 eV on a centre and 1 point on a share nine times in ten, but another choice of orbitals often changes a share by 10 to 60% of itself, and typically moves a centre by 0.1 eV, or by 0.3 for an early metal's d and 0.7 for a metal's p."}, "notes": ["Our DFT code projects the states on free atoms' orbitals, made orthogonal by Löwdin's method, and our own script averages over energy, so counts and shares are approximate.", "A shell's centre is the mean energy of the middle 80% of its filled states, over all its element's atoms, and its marks are the means around their 10% and 90% points. Its count includes its share of the bonds, so a formally empty shell has one too.", "Energies are from the valence-band top, and states are counted down to −17 eV. A shell may have gaps between its marks, so its centre is a mean and needn't be a level. Weight in a distant band can pull a mark far out, and the centre too.", "The shares of the highest filled and the lowest empty state are means over any states that are degenerate with them. Those within 0.3 eV can differ, since a flatter band nearby can outweigh that state.", "The rest of the states lies in shells that aren't named, such as most elements' outer s, or in no orbital, as between the atoms. Most metals' empty p shells aren't projected on, so their neighbours' counts and shares take in part of that weight.", "The empty d shell of Ca is projected on for the shares, and not for the counts.", "The empty d shell of Cs isn't projected on, so the other atoms' shares take in part of that weight.", "The d shell of Ca is wide enough to take in part of the neighbours' states, so its weight in the filled states can be too high.", "These states are calculated without spin–orbit coupling, which would split Cs 5p and Ta 5d.", "The remaining notes are on the crystal's structure and ground state.", "The gap of a halide in r²SCAN is typically 25 to 35% too narrow, by our tests.", "With spin–orbit coupling a gap in r²SCAN is usually too narrow, so it needn't be nearer the real one than the gap without."], "structure": {"cell": {"a": 9.504, "c": 26.023}, "sites": [["Cs", "6c", 0, 0, 0.2754], ["Ca", "3a", 0, 0, 0], ["Ta", "18f", 0.041, 0.1922, 0.5451], ["Cl", "18f", 0.0144, 0.2453, 0.938], ["Cl", "18f", 0.0486, 0.2299, 0.392], ["Cl", "18f", 0.0544, 0.2578, 0.1662]], "relaxed_in": "r²SCAN", "starting_structure": "a calculated one from the Materials Cloud three-dimensional crystals database, as copied in the data set Massive Atomic Diversity"}, "values": {"filled_shells": {"Cs 5p": {"electrons_per_atom": 6.0, "centre_eV": -8.68, "lower_mark_eV": -8.7, "upper_mark_eV": -8.1}, "Ta 5d": {"electrons_per_atom": 3.5, "centre_eV": -3.17, "lower_mark_eV": -6.3, "upper_mark_eV": -0.9}, "Cl 3p": {"electrons_per_atom": 5.4, "centre_eV": -4.52, "lower_mark_eV": -6.3, "upper_mark_eV": -2.7}}, "shares_within_0.3_eV_of_the_valence_band_top_percent": {"Ta 5d": 63, "Cl 3p": 31, "the rest": 6}, "shares_within_0.3_eV_of_the_conduction_band_bottom_percent": {"Ta 5d": 79, "Cl 3p": 16, "the rest": 5}, "shares_of_the_highest_filled_state_percent": {"Ta 5d": 63, "Cl 3p": 32, "the rest": 5}, "shares_of_the_lowest_empty_state_percent": {"Ta 5d": 78, "Cl 3p": 15, "the rest": 6}}, "ground_state": {"method": "r²SCAN", "program": "our DFT code", "energy_above_hull_meV_per_atom": 0, "magnetic_order": "none"}, "notes_on_the_results": {"notes": ["The highest energy at which Cs 5p holds most of the states is −8.60 eV, and the next band begins 1.25 eV above that."]}, "run_times": {"this_property": ["Our DFT code, r²SCAN single point with density of states, 2 runs (27 atoms, 4×4×4 k-mesh, 7×7×7 k-mesh for the density of states): 53 s to 1.7 min each on 16 vCPUs (AMD EPYC).", "Of these, the runs added for the analysis of the shells (methods run: r²SCAN) used 14 vCPU-minutes.", "Of these, the runs added for the analysis of the band edges (methods run: r²SCAN) used 27 vCPU-minutes.", "A calculation may also rest on runs that weren't added for it."]}}